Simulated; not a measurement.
{"formula": "CsTa(PO4)2", "space_group": "C2/m", "property": "Bader charges", "method": {"name": "r²SCAN, with Bader's analysis of the density", "program": "our DFT code", "known_error": "In our tests on over 100 crystals, our DFT code's and VASP's mean charges of an element differed by 0.01 e in the median, and by about 0.3 e at most, in perchlorates, where our DFT code's match a calculation with all the electrons."}, "notes": ["Sites are numbered by element in the order of the structure's list, and are given only where an element's atoms differ by 0.05 e or more.", "A Bader charge is not an oxidation state: in a salt it's usually smaller, and in an alloy it also counts how the atoms share the space.", "Our own script averages the atoms' charges, and gives any maximum of the density on a bond between two like atoms of a non-metal or metalloid to those atoms.", "The values leave out spin–orbit coupling.", "The remaining notes are on the crystal's structure and ground state.", "In a wide-gap oxide of Ti, V, Nb, Ta, Mo or W, the gap in r²SCAN is typically 0 to 15% below the measured edge of absorption, by our tests."], "structure": {"cell": {"a": 8.737, "b": 5.246, "c": 8.879, "beta": 93.39}, "sites": [["Cs", "2a", 0, 0, 0], ["Ta", "2c", 0, 0, 0.5], ["P", "4i", 0.3563, 0, 0.6922], ["O", "4i", 0.2113, 0, 0.5813], ["O", "4i", 0.322, 0, 0.8531], ["O", "8j", 0.0486, 0.2636, 0.3521]], "relaxed_in": "r²SCAN", "starting_structure": "a calculated one from the Materials Project"}, "values": {"mean_charges_e": {"Cs": 0.93, "Ta": 3.17, "P": 3.89, "O": -1.49}, "charges_of_unlike_sites_e": {"O1": -1.45, "O2": -1.55, "O3": -1.47}, "mean_basin_volumes_Å3": {"Cs": 37.3, "Ta": 8.8, "P": 2.9, "O": 17.0}}, "ground_state": {"method": "r²SCAN", "program": "our DFT code", "energy_above_hull_meV_per_atom": 0, "magnetic_order": "none"}, "notes_on_the_results": {"notes": ["The basins leave out 8% of the cell, where the density is under 0.001 electrons per bohr³."]}, "run_times": {"this_property": ["Our DFT code, r²SCAN single point with Bader charges (12 atoms, 180 k-points): 24 s on 4 vCPUs (AMD EPYC)."]}}